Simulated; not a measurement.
{"material": "amorphous SiO₂/largely crystalline HfO₂ with an oxide layer of 50% Bi and 50% Ge", "family": "dipole layers between amorphous silica and largely crystalline hafnia", "design": {"dopant": "Ge", "codopant": "Bi", "share": 50}, "added_cations_1e14_per_cm2": {"Bi": 3.63, "Ge": 3.63}, "method": "Learned potentials made this structure. NEP89 quenched the two films, and PET-MAD relaxed them, and then, with every mass set to 25 u, melted the middle of the stack at 5000 K, held it at 3200 K for 4.5 ps, cooled it to 1400 K in 9 ps and then to 100 K, and relaxed it. r²SCAN at 500 eV (PAW, Γ point, dipole correction) then relaxed it for up to 12 steps, towards 0.12 eV/Å. Atoms tagged 0 stayed where the potentials put them, and those tagged 2 moved as one body. The undoped stacks' and crystalline oxides' values were calculated beforehand in the DFT code, with the same PAW files. A threshold shift is the vacuum step of a blank, which is the same stack with a layer of HfO₂, less this stack's.", "check_against_measurements": "This method missed its check: for six elements, differences between mean shifts were 0.32 V off, where 0.25 was allowed and predicting no change gives 0.44. That supports a large change's direction, and not its size. The other quantities are unchecked. No measured shift was compared for Bi. No measured shift was compared for Ge.", "limits": "There is no silicon channel, gate metal or fixed charge, and the layer was put at the interface by hand. The potentials have no explicit long-range electrostatics. PET-MAD's energies favour large dipoles more than r²SCAN's do, so it probably exaggerates differences between layers. The slab's free faces can set its gap. The melt's height is fixed by an assumed volume for each oxide, which the added thickness mostly repeats.", "note": "This is one small glass. Its step scatters from glass to glass by 0.6 to 1.2 V, depending on the layer, so only the mean of many is a prediction. A state's shares are as the DFT code divides it among the atoms, and another division would give other shares.", "zero_of_the_shifts": "The blank only adds HfO₂ to HfO₂, which should shift nothing, yet its vacuum step lies 0.26 ± 0.05 V from that of the stack with no layer, for an unknown cause. So the zero of these shifts is unsure by about that much, and those from the blank were mostly more negative than the measured ones.", "threshold_shift_of_all_cells_V": {"mean": -0.493, "standard_error": 0.067, "cells": 128, "mean_from_the_stack_with_no_layer": -0.228}, "r2SCAN": {"vacuum_step_hafnia_less_silica_eV": -1.468, "slab_gap_eV": 3.384, "highest_filled_state_shares": {"Si": 0.0, "O": 0.91, "Hf": 0.02, "Bi": 0.06, "Ge": 0.01}, "lowest_empty_state_shares": {"Si": 0.0, "O": 0.45, "Hf": 0.04, "Bi": 0.5, "Ge": 0.01}, "threshold_shift_V": -0.553, "largest_force_left_eV_per_angstrom": 0.078, "dopants": {"Bi": {"effective_coordination_number": 3.91, "oxygen_bond_angstrom": 2.197, "share_of_its_oxygens_on_Si": 0.15, "share_of_its_oxygens_on_Hf": 0.69}, "Ge": {"effective_coordination_number": 4.44, "oxygen_bond_angstrom": 1.79, "share_of_its_oxygens_on_Si": 0.47, "share_of_its_oxygens_on_Hf": 0.47}}, "Si_O_Si_bridges": 41, "oxygens_on_one_Si": 14, "O_O_bonds": 0}, "structure_from_the_learned_potentials": {"cell_angstrom": [10.5, 10.5, 29.0], "elements": "Si O O Si O O Si O O O O O O O O O O O Si Si O Si O O O O Si Si O O Si O O Si Si O Si O Si Si O O O O Si Si O O O O O O O Si Si O O O Si Si Si O O Si O O O Si O O O Si O Hf Hf O Hf O O O Hf O O Hf O O O O O O Hf Hf Hf O O O O Hf O Hf Hf O O Hf Hf O O Hf O Hf Hf O Hf O Hf O Hf O O O O O Hf O O Hf O O O Hf O O O O O O O O O O O Hf O Hf O O Bi O O O Ge O O O O Bi Ge Ge Ge O O Bi O Bi O O", "tags": "1101100101110010011011110110010001000101000001111001001000110110100010101112221221122122211212112222111212211222211211112211221211212112212211121111111111111111111111", "positions_angstrom": [[5.251, 9.646, 10.968], [3.645, 6.545, 9.754], [6.627, 9.704, 5.263], [0.118, 1.903, 13.647], [4.872, 5.647, 15.004], [6.718, 4.893, 7.457], [4.509, 2.993, 8.17], [5.882, 2.929, 9.025], [7.6, 8.615, 7.555], [1.194, 3.001, 13.032], [5.258, 3.924, 16.69], [6.576, 9.685, 10.035], [5.556, 5.339, 5.12], [1.045, 4.351, 5.781], [4.118, 10.038, 9.845], [8.348, 3.036, 8.12], [1.243, 9.675, 5.394], [7.586, 4.626, 10.015], [10.223, 6.031, 10.833], [0.204, 8.68, 6.171], [4.785, 8.194, 11.478], [5.303, 0.341, 13.988], [2.44, 1.194, 11.639], [0.088, 7.166, 9.723], [4.457, 6.346, 7.24], [10.362, 0.671, 12.603], [4.394, 6.633, 11.209], [7.862, 9.688, 6.34], [9.864, 2.401, 6.084], [10.309, 4.604, 10.048], [4.021, 10.445, 8.28], [7.293, 3.114, 5.672], [2.915, 6.08, 5.147], [0.738, 3.321, 9.727], [3.371, 5.82, 8.302], [4.822, 3.277, 6.591], [7.117, 3.914, 8.701], [9.004, 9.231, 9.679], [1.555, 5.878, 6.036], [7.318, 6.055, 10.678], [3.652, 4.265, 8.72], [3.831, 10.454, 5.159], [1.917, 5.953, 7.618], [3.85, 1.557, 8.369], [6.113, 4.17, 6.118], [2.523, 2.793, 12.028], [5.867, 5.904, 11.384], [0.936, 1.201, 14.905], [5.555, 10.401, 12.407], [1.891, 1.73, 6.012], [5.171, 9.845, 7.298], [2.088, 3.55, 10.648], [8.015, 0.734, 6.829], [0.844, 2.901, 6.517], [6.391, 9.012, 16.592], [9.223, 9.119, 5.662], [2.683, 10.059, 7.444], [0.941, 3.118, 8.13], [0.003, 8.73, 9.354], [7.558, 8.717, 9.184], [2.395, 0.167, 5.958], [0.792, 6.143, 11.997], [5.893, 9.804, 15.194], [8.362, 2.306, 6.65], [0.979, 9.633, 10.3], [4.749, 7.971, 5.241], [0.517, 7.113, 5.779], [4.431, 6.442, 5.625], [7.163, 7.209, 9.573], [0.293, 8.938, 7.778], [0.08, 1.896, 10.172], [5.069, 9.499, 5.699], [10.398, 9.304, 18.14], [6.476, 2.084, 19.711], [4.939, 3.559, 14.602], [3.611, 9.082, 22.061], [4.729, 7.334, 22.349], [6.094, 0.331, 23.822], [2.619, 9.038, 18.386], [3.61, 5.587, 22.061], [4.726, 0.332, 22.347], [2.876, 0.129, 16.522], [7.828, 2.028, 18.214], [7.392, 9.076, 23.45], [3.611, 2.084, 22.059], [10.209, 7.42, 20.134], [8.862, 5.58, 22.061], [6.138, 2.076, 21.863], [8.536, 0.326, 23.872], [5.299, 9.18, 17.898], [9.048, 0.38, 18.52], [2.144, 9.081, 23.454], [1.216, 5.476, 19.768], [3.287, 3.834, 23.873], [2.234, 7.243, 19.978], [5.038, 3.93, 20.031], [8.536, 3.825, 23.871], [4.726, 3.835, 22.347], [8.541, 7.328, 23.878], [7.389, 2.076, 23.448], [3.635, 0.412, 18.525], [4.945, 0.16, 20.196], [2.246, 0.375, 20.0], [2.141, 2.083, 23.449], [3.666, 7.234, 18.482], [0.845, 3.833, 23.823], [8.863, 9.076, 22.06], [1.094, 9.06, 19.806], [5.054, 1.907, 18.348], [9.98, 7.328, 22.353], [9.976, 3.828, 22.348], [0.892, 9.071, 21.87], [7.391, 5.577, 23.45], [10.196, 0.27, 20.25], [6.305, 9.094, 19.784], [3.293, 7.335, 23.88], [1.188, 2.136, 19.781], [4.98, 7.406, 20.173], [1.966, 7.631, 14.311], [2.349, 3.807, 20.014], [6.14, 9.074, 21.866], [6.099, 7.328, 23.823], [3.866, 3.741, 18.332], [9.259, 2.709, 13.956], [6.095, 3.831, 23.821], [2.141, 5.583, 23.453], [5.236, 5.933, 18.089], [0.888, 2.076, 21.865], [3.264, 2.864, 15.492], [9.08, 3.716, 18.388], [6.139, 5.578, 21.865], [3.444, 7.645, 16.441], [0.889, 5.577, 21.867], [10.278, 3.767, 20.207], [10.33, 1.967, 18.304], [3.287, 0.334, 23.872], [8.86, 2.075, 22.057], [7.531, 0.198, 19.906], [0.85, 7.327, 23.828], [0.845, 0.333, 23.823], [2.691, 5.472, 18.179], [6.458, 5.579, 19.697], [7.739, 9.588, 17.329], [9.977, 0.327, 22.348], [7.566, 3.891, 19.912], [9.433, 3.631, 16.462], [1.695, 8.791, 16.209], [8.716, 6.304, 11.458], [3.66, 0.338, 14.082], [7.485, 7.402, 19.593], [0.832, 0.645, 11.13], [3.561, 6.219, 12.516], [7.591, 5.316, 17.772], [6.572, 7.418, 16.236], [9.732, 5.565, 14.423], [9.106, 7.25, 18.131], [6.2, 5.529, 16.467], [2.666, 1.278, 15.22], [8.848, 4.153, 14.953], [10.322, 5.461, 18.311], [7.104, 4.55, 15.014], [4.171, 7.488, 14.224], [5.861, 1.813, 14.305], [1.286, 5.569, 13.868], [2.592, 2.156, 18.192], [3.815, 3.299, 12.833]]}, "structure_after_r2SCAN": {"cell_angstrom": [10.5, 10.5, 29.0], "elements": "Si O O Si O O Si O O O O O O O O O O O Si Si O Si O O O O Si Si O O Si O O Si Si O Si O Si Si O O O O Si Si O O O O O O O Si Si O O O Si Si Si O O Si O O O Si O O O Si O Hf Hf O Hf O O O Hf O O Hf O O O O O O Hf Hf Hf O O O O Hf O Hf Hf O O Hf Hf O O Hf O Hf Hf O Hf O Hf O Hf O O O O O Hf O O Hf O O O Hf O O O O O O O O O O O Hf O Hf O O Bi O O O Ge O O O O Bi Ge Ge Ge O O Bi O Bi O O", "tags": "1101100101110010011011110110010001000101000001111001001000110110100010101112221221122122211212112222111212211222211211112211221211212112212211121111111111111111111111", "positions_angstrom": [[5.165, 9.608, 10.941], [3.619, 6.588, 9.713], [6.627, 9.704, 5.263], [-0.188, 1.869, 13.495], [4.383, 5.488, 14.914], [6.718, 4.893, 7.457], [4.509, 2.993, 8.17], [5.887, 2.915, 9.006], [7.6, 8.615, 7.555], [0.927, 2.959, 12.933], [4.916, 3.752, 16.61], [6.517, 9.651, 10.04], [5.556, 5.339, 5.12], [1.045, 4.351, 5.781], [4.05, 9.985, 9.82], [8.348, 3.036, 8.12], [1.243, 9.675, 5.394], [7.511, 4.618, 10.038], [10.111, 5.977, 10.782], [0.204, 8.68, 6.171], [4.723, 8.168, 11.499], [4.987, 0.295, 13.892], [2.245, 1.181, 11.555], [0.062, 7.132, 9.728], [4.457, 6.346, 7.24], [10.152, 0.607, 12.475], [4.321, 6.62, 11.18], [7.862, 9.688, 6.34], [9.864, 2.401, 6.084], [10.143, 4.59, 9.929], [4.021, 10.445, 8.28], [7.293, 3.114, 5.672], [2.915, 6.08, 5.147], [0.591, 3.311, 9.683], [3.371, 5.82, 8.302], [4.822, 3.277, 6.591], [7.117, 3.914, 8.701], [8.953, 9.169, 9.684], [1.555, 5.878, 6.036], [7.226, 6.055, 10.669], [3.652, 4.265, 8.72], [3.831, 10.454, 5.159], [1.917, 5.953, 7.618], [3.85, 1.557, 8.369], [6.113, 4.17, 6.118], [2.288, 2.765, 11.969], [5.783, 5.887, 11.379], [0.57, 1.209, 14.809], [5.35, 10.436, 12.333], [1.891, 1.73, 6.012], [5.171, 9.845, 7.298], [1.928, 3.553, 10.601], [8.015, 0.734, 6.829], [0.844, 2.901, 6.517], [5.883, 8.81, 16.385], [9.223, 9.119, 5.662], [2.683, 10.059, 7.444], [0.941, 3.118, 8.13], [-0.046, 8.685, 9.337], [7.5, 8.69, 9.18], [2.395, 0.167, 5.958], [0.648, 5.893, 11.969], [5.45, 9.657, 15.03], [8.362, 2.306, 6.65], [0.92, 9.606, 10.263], [4.749, 7.971, 5.241], [0.517, 7.113, 5.779], [4.431, 6.442, 5.625], [7.062, 7.185, 9.539], [0.293, 8.938, 7.778], [-0.09, 1.888, 10.1], [5.069, 9.499, 5.699], [9.839, 9.04, 17.894], [5.861, 1.825, 19.441], [4.65, 3.42, 14.552], [2.976, 8.773, 21.798], [4.093, 7.024, 22.087], [5.458, 0.021, 23.56], [2.023, 8.739, 18.14], [2.974, 5.278, 21.799], [4.091, 0.023, 22.085], [2.455, -0.203, 16.239], [7.234, 1.76, 17.977], [6.757, 8.767, 23.188], [2.976, 1.775, 21.797], [9.59, 7.128, 19.888], [8.226, 5.27, 21.799], [5.502, 1.767, 21.601], [7.901, 0.017, 23.61], [4.748, 8.913, 17.643], [8.451, 0.107, 18.289], [1.508, 8.771, 23.192], [0.663, 5.119, 19.512], [2.652, 3.525, 23.611], [1.61, 6.915, 19.707], [4.44, 3.643, 19.673], [7.901, 3.516, 23.609], [4.09, 3.526, 22.085], [7.906, 7.019, 23.616], [6.753, 1.766, 23.186], [3.052, 0.058, 18.315], [4.332, -0.149, 19.953], [1.645, 0.043, 19.791], [1.505, 1.774, 23.187], [3.056, 6.924, 18.228], [0.209, 3.524, 23.561], [8.227, 8.767, 21.798], [0.501, 8.751, 19.557], [4.46, 1.558, 18.056], [9.345, 7.019, 22.09], [9.341, 3.518, 22.086], [0.256, 8.762, 21.608], [6.756, 5.268, 23.188], [9.589, -0.022, 20.0], [5.72, 8.795, 19.555], [2.657, 7.026, 23.618], [0.581, 1.788, 19.524], [4.353, 7.118, 19.942], [1.509, 7.584, 14.003], [1.768, 3.436, 19.711], [5.504, 8.765, 21.604], [5.464, 7.019, 23.561], [3.249, 3.328, 17.946], [8.929, 2.677, 13.668], [5.459, 3.522, 23.559], [1.505, 5.274, 23.191], [4.767, 5.901, 17.811], [0.252, 1.767, 21.603], [2.958, 2.686, 15.583], [8.49, 3.429, 18.154], [5.503, 5.269, 21.603], [2.72, 7.304, 16.218], [0.254, 5.268, 21.605], [9.688, 3.462, 19.948], [9.736, 1.674, 18.037], [2.651, 0.025, 23.61], [8.225, 1.766, 21.795], [6.912, -0.078, 19.661], [0.214, 7.018, 23.566], [0.21, 0.023, 23.56], [2.185, 5.121, 17.923], [5.844, 5.302, 19.454], [7.218, 9.348, 17.128], [9.341, 0.018, 22.086], [6.973, 3.62, 19.672], [8.859, 3.345, 16.23], [1.096, 8.612, 15.924], [8.63, 6.335, 11.423], [3.344, 0.39, 13.909], [6.903, 7.129, 19.397], [0.66, 0.619, 11.037], [3.387, 6.157, 12.391], [7.084, 5.106, 17.574], [6.098, 7.25, 15.948], [9.341, 5.459, 14.374], [8.552, 6.96, 17.925], [5.715, 5.422, 16.293], [2.301, 1.147, 15.127], [8.4, 4.019, 14.745], [9.792, 5.166, 18.049], [6.664, 4.463, 14.778], [3.74, 7.374, 14.123], [5.619, 1.706, 14.302], [0.907, 5.452, 13.91], [1.964, 1.748, 17.917], [3.543, 3.237, 12.833]]}, "run_times": ["melt and quench of 2 cells with the learned potential PET-MAD, 64 runs (166 atoms): 2,166 to 7,622 s each on 4 vCPUs (AMD EPYC, Intel Xeon).", "r²SCAN relaxation, 128 runs (166 atoms): 136 to 1,329 s each on 16 vCPUs (AMD EPYC, Intel Xeon).", "HSE06 single point, 4 runs (166 atoms): 404 to 640 s each on 16 vCPUs (AMD EPYC, Intel Xeon)."]}